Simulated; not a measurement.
{"formula": "Sc2ZnSn", "space_group": "P4/mmm", "property": "relaxed structure and formation energy", "method": {"name": "r²SCAN", "program": "dft", "known_error": "On alloys and other crystals with few anions or none in our tests, it missed measured formation enthalpies by 0.05 eV per atom and volumes by 1.5% on average. Its competing phases and elements may have used any of our builds. Put on one zero, their energies agreed within 0.13 meV per atom in nine of ten, but about one magnetic run in fifty ended in another state."}, "notes": ["A learned potential took the relaxation's first steps, and DFT finished it. No distortion of lower symmetry was looked for, except any that an order of spins or orbitals brings, so the crystal may be unstable against one.", "The values with spin–orbit coupling rest on a further run, with no atom moved and the spins started along c. All the others leave it out.", "The hull is built from a list of measured and predicted phases of these elements, in the same method. Most of those were relaxed by a learned potential and then loosely by DFT, which in a few left the potential's cell as it was.", "In our tests the cohesive energies of 22 transition metals missed by 0.4 eV per atom on average, and a compound carries its elements' errors in proportion.", "The states at the Fermi level are averaged over about 0.1 eV.", "The formation energy is relative to hcp Sc (ferromagnetic in r²SCAN, unlike the real metal; the moments lower that metal by about 40 meV per Sc atom), hcp Zn and grey Sn.", "Our list of phases has no other structure of this formula, so none was compared.", "r²SCAN puts grey tin, the reference for Sn, about 0.1 eV per atom too far below white tin, the metal (against the real difference in Mehl et al., arXiv:2010.07168). So a metal's formation energy can be about 0.1 eV too high for each Sn atom, as our fit to measured intermetallics also finds, with a wide scatter. That changes its energy above the hull only where elemental Sn is a competing phase.", "r²SCAN can give a metal moments that are too large, or that the real one lacks, and can choose the wrong order."], "caution": "Some of these results are doubtful; see the notes after them.", "values": {"formation_energy_eV_per_atom": -0.523, "energy_above_hull_meV_per_atom": 99, "cohesive_energy_eV_per_atom": 3.72, "band_gap_eV": 0.0, "states_at_fermi_level_per_eV_per_atom": 0.57, "unenhanced_sommerfeld_coefficient_mJ_per_K2_per_mol_of_atoms": 1.34, "density_g_per_cm3": 5.57, "volume_Å3_per_atom": 20.41, "magnetic_order": "antiferromagnetic", "kind_of_order_is_decided_in_this_method": false, "net_moment_μB_per_formula_unit": 0.0, "formation_energy_with_spin_orbit_eV_per_atom": -0.523, "band_gap_with_spin_orbit_eV": 0.0, "states_at_fermi_level_with_spin_orbit_per_eV_per_atom": 0.57, "dimensions_of_bonding": 3, "is_polar": false, "nearest_neighbours_Å": {"Sc–Sn": 3.04, "Sc–Zn": 3.04}, "neighbours": {"Sc": "4 Zn at 3.04 Å, 4 Sn at 3.04 Å and 4 Sc at 3.14 Å [cuboctahedron]", "Zn": "8 Sc at 3.04 Å and 4 Sn at 3.14 Å [cuboctahedron]", "Sn": "8 Sc at 3.04 Å and 4 Zn at 3.14 Å [cuboctahedron]"}, "lowest_mixture_of_other_formulas": [{"formula": "Sc5Sn3", "space_group": "P6_3/mcm", "share_of_atoms": 0.667, "formation_energy_eV_per_atom": -0.753, "structure_is_from": "the Materials Project"}, {"formula": "ScZn3", "space_group": "Pnma", "share_of_atoms": 0.333, "formation_energy_eV_per_atom": -0.359, "structure_is_by_analogy": true}], "energy_above_that_mixture_meV_per_atom": 99}, "structure": {"cell": {"a": 4.434, "c": 4.152}, "sites": [["Sc", "2e", 0, 0.5, 0.5], ["Zn", "1a", 0, 0, 0], ["Sn", "1c", 0.5, 0.5, 0]], "relaxed_in": "r²SCAN", "before_relaxation": {"source": "a calculated one from the Alexandria database", "space_group": "P4/mmm", "cell": {"a": 4.478, "c": 4.121}, "sites": [["Sc", "2e", 0, 0.5, 0.5], ["Zn", "1a", 0, 0, 0], ["Sn", "1c", 0.5, 0.5, 0]]}}, "notes_on_the_results": {"notes": ["The magnetic order is undecided, since the lowest states are too close to rank with confidence."]}, "run_times": {"relaxation_and_ground_state": ["The learned potential PET-MAD, first guess at the structure, which DFT may not use (4 atoms): 13 s on 4 vCPUs (Intel Xeon).", "r²SCAN single point, 10 runs: from 7 s (4 atoms, 108 k-points, spin-polarised) to 21 s (8 atoms, 300 k-points, spin-polarised, light settings) on 4 vCPUs (Intel Xeon), summing to 2.1 min.", "r²SCAN single point, 4 runs (spin-polarised): from 9 s (8 atoms, 1,280 k-points) to 24 s (16 atoms, 192 k-points, light settings) on 16 vCPUs, summing to 54 s.", "r²SCAN relaxation (4 atoms, 432 k-points, spin-polarised, 5 steps): 21 s on 4 vCPUs (Intel Xeon).", "r²SCAN relaxation, 5 runs (spin-polarised): from 11 s (8 atoms, 540 k-points, 4 steps) to 34 s (4 atoms, 2,592 k-points, 5 steps) on 16 vCPUs, summing to 2.1 min.", "r²SCAN single point (4 atoms, 588 k-points, spin-polarised, light settings): 55 s on 4 vCPUs (Intel Xeon).", "r²SCAN single point with band energies (8 atoms, 1,280 k-points, bands at 144 k-points, spin-polarised): 25 s on 16 vCPUs (Intel Xeon).", "r²SCAN single point with density of states (8 atoms, 128 k-points, 1,024-point k-mesh for the density of states, spin-polarised): 22 s on 16 vCPUs (Intel Xeon).", "r²SCAN+SOC single point with density of states (8 atoms, 128 k-points, 1,024-point k-mesh for the density of states): 53 s on 16 vCPUs (Intel Xeon).", "Together these used 90 vCPU-minutes."]}}